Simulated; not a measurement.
{"formula": "PdZrTe3", "space_group": "P2_1/m", "property": "one free layer's structure and bands, and the energy to peel it off the crystal", "method": {"name": "r²SCAN+rVV10", "program": "dft", "known_error": "In our tests its exfoliation energies lay within the wide scatter of measurements for three crystals and 35% under the one measurement for a fourth, and of gapless layers only graphene has been compared, whose work function it put 0.3 eV too low."}, "notes": ["Energies are for each Å² that the layer has in the crystal.", "The layer's values leave out spin–orbit coupling.", "The shortest contact between the crystal's layers is Te–Te.", "The layer was relaxed with about 14 Å of vacuum between its images, keeping its symmetry, and wasn't tested for distortions or unstable vibrations. Its cell is converged to about 0.3% by its stress, with any steps made between relaxations in fixed cells.", "The space group and the ground state are the bulk crystal's, as are the sizes of the errors in the later notes, though their warnings about the method hold for the layer too."], "caution": "Some of these results are doubtful; see the notes after them.", "structure": {"free_layer": {"layer_group_in_its_standard_setting": "p2_1/m11", "cell": {"a": 3.884, "b": 10.322, "gamma": 90.0}, "columns": ["element", "x", "y", "height_Å"], "atoms": [["Pd", 0.75, 0.1046, -0.089], ["Pd", 0.25, 0.8954, 0.089], ["Zr", 0.25, 0.3329, -0.243], ["Zr", 0.75, 0.6671, 0.243], ["Te", 0.75, 0.2525, -2.222], ["Te", 0.25, 0.5716, -1.749], ["Te", 0.75, 0.8964, -1.69], ["Te", 0.25, 0.1036, 1.69], ["Te", 0.75, 0.4284, 1.749], ["Te", 0.25, 0.7475, 2.222]], "relaxed_in": "r²SCAN+rVV10"}, "bulk_crystal": {"cell": {"a": 6.364, "b": 3.946, "c": 10.952, "beta": 94.31}, "sites": [["Pd", "2e", 0.0068, 0.25, 0.0913], ["Zr", "2e", 0.9679, 0.25, 0.6943], ["Te", "2e", 0.2696, 0.25, 0.9028], ["Te", "2e", 0.3395, 0.25, 0.2589], ["Te", "2e", 0.7808, 0.25, 0.4316]], "relaxed_in": "r²SCAN+rVV10", "starting_structure": "a calculated one from the Alexandria database"}}, "values": {"exfoliation_energy_meV_per_Å2": null, "exfoliation_energy_without_relaxing_the_layer_meV_per_Å2": 34.3, "layer_band_gap_eV": null, "layer_spacing_in_the_crystal_Å": 6.35, "shortest_contact_between_layers_Å": 3.27}, "ground_state": {"method": "r²SCAN+rVV10", "program": "dft", "energy_above_hull_meV_per_atom": 87, "magnetic_order": "none"}, "notes_on_the_results": {"notes": ["As the free layer relaxes it breaks or forms bonds (Zr–Zr goes from 4.74 to 3.99 Å), so it's no longer the crystal's layer. So the relaxed layer's figures are unreliable, and none is given as a value. Its structure is given as its runs left it."]}, "run_times": {"this_property": ["r²SCAN+rVV10 single point, 16 runs (10 atoms): from 13 s (70 k-points, cell with vacuum) to 64 s (70 k-points, spin-polarised, cell with vacuum) on 16 vCPUs, summing to 7.8 min.", "r²SCAN+rVV10 relaxation in a fixed cell, 7 runs (10 atoms, 70 k-points, cell with vacuum): from 14 s (4 steps) to 30 s (10 steps) on 16 vCPUs, summing to 2.5 min.", "r²SCAN+rVV10 single point with band energies (10 atoms, 84 k-points, bands at 124 k-points, cell with vacuum): 51 s on 16 vCPUs (Intel Xeon).", "Together these used 2.9 vCPU-hours."]}}